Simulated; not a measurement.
{"material": "amorphous SiO₂/largely crystalline HfO₂ with an oxide layer of 75% Lu and 25% Ti", "family": "dipole layers between amorphous silica and largely crystalline hafnia", "design": {"dopant": "Lu", "codopant": "Ti", "share": 25}, "added_cations_1e14_per_cm2": {"Lu": 5.44, "Ti": 1.81}, "method": "Learned potentials made this structure. NEP89 quenched the two films, and PET-MAD relaxed them, and then, with every mass set to 25 u, melted the middle of the stack at 5000 K, held it at 3200 K for 4.5 ps, cooled it to 1400 K in 9 ps and then to 100 K, and relaxed it. r²SCAN at 500 eV (PAW, Γ point, dipole correction) then relaxed it for up to 12 steps, towards 0.12 eV/Å. Atoms tagged 0 stayed where the potentials put them, and those tagged 2 moved as one body. The undoped stacks' and crystalline oxides' values were calculated beforehand in the DFT code, with the same PAW files. A threshold shift is the vacuum step of a blank, which is the same stack with a layer of HfO₂, less this stack's.", "check_against_measurements": "This method missed its check: for six elements, differences between mean shifts were 0.32 V off, where 0.25 was allowed and predicting no change gives 0.44. That supports a large change's direction, and not its size. The other quantities are unchecked. No measured shift was compared for Lu. Measured with Ti alone, in other stacks: about +0.25 V for 1 nm of its oxide (Maeng et al., Applied Physics Letters 96, 082905, 2010).", "limits": "There is no silicon channel, gate metal or fixed charge, and the layer was put at the interface by hand. The potentials have no explicit long-range electrostatics. PET-MAD's energies favour large dipoles more than r²SCAN's do, so it probably exaggerates differences between layers. The slab's free faces can set its gap. The melt's height is fixed by an assumed volume for each oxide, which the added thickness mostly repeats.", "note": "This is one small glass. Its step scatters from glass to glass by 0.6 to 1.2 V, depending on the layer, so only the mean of many is a prediction. A state's shares are as the DFT code divides it among the atoms, and another division would give other shares.", "zero_of_the_shifts": "The blank only adds HfO₂ to HfO₂, which should shift nothing, yet its vacuum step lies 0.26 ± 0.05 V from that of the stack with no layer, for an unknown cause. So the zero of these shifts is unsure by about that much, and those from the blank were mostly more negative than the measured ones. This layer's mean shift is negative from the blank and positive from the stack with no layer, so the calculation doesn't show which way it moves a threshold.", "threshold_shift_of_all_cells_V": {"mean": -0.221, "standard_error": 0.071, "cells": 128, "mean_from_the_stack_with_no_layer": 0.044}, "r2SCAN": {"vacuum_step_hafnia_less_silica_eV": -0.686, "slab_gap_eV": 3.53, "highest_filled_state_shares": {"Si": 0.0, "O": 0.95, "Hf": 0.04, "Lu": 0.0, "Ti": 0.0}, "lowest_empty_state_shares": {"Si": 0.01, "O": 0.24, "Hf": 0.01, "Lu": 0.02, "Ti": 0.72}, "threshold_shift_V": -1.226, "largest_force_left_eV_per_angstrom": 0.105, "dopants": {"Lu": {"effective_coordination_number": 4.65, "oxygen_bond_angstrom": 2.154, "share_of_its_oxygens_on_Si": 0.38, "share_of_its_oxygens_on_Hf": 0.43}, "Ti": {"effective_coordination_number": 3.72, "oxygen_bond_angstrom": 1.808, "share_of_its_oxygens_on_Si": 0.29, "share_of_its_oxygens_on_Hf": 0.29}}, "Si_O_Si_bridges": 43, "oxygens_on_one_Si": 10, "O_O_bonds": 0}, "structure_from_the_learned_potentials": {"cell_angstrom": [10.5, 10.5, 29.0], "elements": "Si Si O O O O Si Si O Si Si Si O O Si O O O O O Si Si Si O Si Si O O Si Si O Si O O O O O Si Si O O O O O O O O O O O Si O Si O O O Si O O O Si O O O O O O O O Si Si O O O O O O O O Hf Hf O Hf Hf O O Hf O O Hf Hf O O O Hf O O O O O O O Hf O O Hf Hf Hf Hf O O Hf Hf O O O Hf Hf O O O O O O Hf O O Hf Hf O O O O Hf O O Hf O O O Hf O Hf O Lu O Ti Lu Lu O O O O O O O Lu Lu O O O O Lu Ti O", "tags": "010100010111011111010101011000001110111100011011101101011010000110011010122222112222222112211212121211111112222112212221112122121212211111221111111111111111111111111", "positions_angstrom": [[0.085, 1.847, 6.33], [1.459, 8.636, 9.451], [5.733, 1.923, 8.992], [1.567, 5.032, 10.57], [9.48, 2.924, 5.699], [9.494, 8.159, 6.27], [8.336, 3.964, 6.326], [8.114, 2.28, 15.379], [6.788, 7.422, 6.04], [3.066, 4.557, 10.979], [6.922, 1.217, 9.883], [3.163, 9.957, 11.448], [6.843, 3.628, 5.751], [4.031, 5.87, 11.24], [4.444, 7.441, 11.219], [7.042, 3.427, 15.618], [5.832, 8.013, 11.847], [8.786, 8.107, 10.967], [8.656, 5.58, 6.221], [10.145, 9.88, 12.672], [0.212, 9.227, 6.621], [10.464, 4.895, 10.572], [4.4, 2.756, 8.597], [9.658, 4.978, 11.992], [8.275, 7.118, 6.702], [8.528, 6.908, 9.851], [2.386, 9.88, 10.003], [4.267, 8.167, 5.259], [3.259, 9.254, 6.009], [3.869, 7.798, 8.377], [1.657, 8.867, 5.898], [5.261, 3.991, 6.012], [5.598, 2.01, 13.619], [7.035, 4.06, 12.537], [2.523, 6.913, 14.604], [4.216, 2.88, 5.387], [3.259, 8.355, 11.889], [6.121, 9.62, 11.572], [8.036, 5.267, 12.187], [3.69, 3.476, 9.917], [1.594, 2.156, 5.781], [10.28, 0.24, 6.134], [2.362, 7.375, 8.805], [4.75, 7.897, 9.69], [1.137, 4.583, 15.125], [8.092, 7.309, 8.322], [8.369, 1.501, 9.241], [2.544, 0.51, 12.504], [6.939, 1.896, 11.334], [3.715, 9.208, 7.579], [6.919, 2.472, 12.815], [7.565, 5.902, 10.733], [5.203, 6.975, 5.938], [7.937, 6.154, 13.52], [8.313, 3.641, 7.906], [6.853, 10.108, 10.177], [10.078, 8.417, 11.951], [0.012, 2.103, 7.932], [0.753, 8.154, 10.852], [4.516, 6.73, 7.377], [3.172, 1.799, 6.058], [5.078, 5.465, 5.312], [3.427, 1.845, 7.669], [9.913, 6.076, 9.607], [10.018, 3.451, 10.033], [3.462, 0.288, 5.501], [4.916, 3.97, 7.624], [6.853, 10.09, 12.91], [4.705, 10.415, 11.347], [9.313, 2.744, 8.8], [8.933, 6.991, 14.483], [0.502, 9.185, 8.24], [0.53, 7.666, 17.695], [4.354, 4.33, 21.929], [1.877, 2.574, 23.686], [4.686, 6.079, 23.74], [9.936, 2.572, 23.741], [1.877, 6.077, 23.687], [0.462, 2.658, 19.89], [9.642, 6.091, 18.009], [3.243, 9.576, 22.213], [7.126, 9.578, 23.685], [5.831, 7.825, 23.315], [0.58, 4.322, 23.316], [4.354, 0.827, 21.93], [1.826, 7.827, 21.728], [0.579, 7.823, 23.315], [0.554, 1.35, 17.767], [9.509, 2.569, 16.132], [0.582, 0.822, 23.316], [8.494, 9.575, 22.213], [0.134, 9.66, 15.872], [6.215, 6.564, 18.644], [9.606, 0.824, 21.928], [4.32, 2.448, 18.298], [7.076, 7.823, 21.728], [3.851, 4.296, 14.788], [1.877, 9.574, 23.686], [8.34, 9.646, 20.129], [7.128, 6.078, 23.688], [5.832, 2.66, 19.693], [3.0, 9.506, 20.131], [9.459, 2.618, 18.475], [3.052, 2.595, 20.057], [8.271, 2.495, 20.086], [1.767, 7.708, 19.535], [1.145, 3.017, 16.388], [3.243, 6.079, 22.214], [5.829, 0.825, 23.316], [4.685, 9.575, 23.74], [7.124, 2.574, 23.685], [4.332, 9.574, 18.499], [9.859, 9.678, 17.769], [9.937, 6.073, 23.738], [1.826, 4.326, 21.73], [5.736, 5.884, 15.651], [8.493, 2.572, 22.214], [8.494, 6.074, 22.213], [4.683, 2.579, 23.741], [4.44, 2.264, 16.143], [3.095, 9.916, 15.246], [0.208, 4.29, 17.847], [9.604, 4.321, 21.93], [5.858, 9.424, 19.747], [3.243, 2.578, 22.213], [7.076, 0.825, 21.729], [1.7, 1.93, 14.806], [5.828, 4.327, 23.317], [6.746, 4.565, 19.408], [7.074, 4.327, 21.73], [8.455, 8.046, 17.952], [1.826, 0.828, 21.728], [9.604, 7.824, 21.926], [7.285, 7.916, 19.706], [5.34, 4.214, 17.821], [5.621, 0.783, 17.992], [7.013, 0.812, 19.598], [2.563, 3.561, 17.773], [4.355, 7.827, 21.927], [9.936, 9.573, 23.74], [1.652, 0.923, 19.578], [0.592, 9.65, 19.32], [1.688, 4.344, 19.56], [3.099, 8.02, 18.002], [1.364, 10.499, 14.219], [8.027, 8.278, 14.976], [5.411, 4.204, 15.961], [5.336, 0.406, 15.748], [3.528, 2.352, 13.737], [10.083, 7.492, 13.356], [2.919, 6.016, 20.044], [8.286, 2.063, 13.708], [5.355, 9.004, 16.764], [8.276, 6.109, 20.057], [9.303, 6.275, 15.891], [7.509, 0.766, 15.662], [2.106, 8.247, 16.156], [8.475, 10.13, 14.084], [2.818, 3.961, 12.476], [8.23, 4.36, 18.149], [0.443, 6.058, 19.607], [8.52, 0.762, 18.162], [6.669, 7.42, 16.585], [2.447, 5.232, 14.153], [3.115, 0.69, 18.194]]}, "structure_after_r2SCAN": {"cell_angstrom": [10.5, 10.5, 29.0], "elements": "Si Si O O O O Si Si O Si Si Si O O Si O O O O O Si Si Si O Si Si O O Si Si O Si O O O O O Si Si O O O O O O O O O O O Si O Si O O O Si O O O Si O O O O O O O O Si Si O O O O O O O O Hf Hf O Hf Hf O O Hf O O Hf Hf O O O Hf O O O O O O O Hf O O Hf Hf Hf Hf O O Hf Hf O O O Hf Hf O O O O O O Hf O O Hf Hf O O O O Hf O O Hf O O O Hf O Hf O Lu O Ti Lu Lu O O O O O O O Lu Lu O O O O Lu Ti O", "tags": "010100010111011111010101011000001110111100011011101101011010000110011010122222112222222112211212121211111112222112212221112122121212211111221111111111111111111111111", "positions_angstrom": [[0.085, 1.847, 6.33], [1.473, 8.647, 9.433], [5.733, 1.923, 8.992], [1.565, 5.063, 10.475], [9.48, 2.924, 5.699], [9.494, 8.159, 6.27], [8.336, 3.964, 6.326], [8.17, 2.429, 15.171], [6.788, 7.422, 6.04], [3.059, 4.6, 10.894], [6.946, 1.181, 9.812], [3.185, 9.986, 11.4], [6.843, 3.628, 5.751], [4.021, 5.904, 11.186], [4.46, 7.472, 11.203], [7.042, 3.529, 15.368], [5.844, 8.031, 11.845], [8.791, 8.127, 10.905], [8.656, 5.58, 6.221], [10.136, 9.944, 12.528], [0.212, 9.227, 6.621], [10.466, 4.908, 10.517], [4.4, 2.756, 8.597], [9.663, 5.015, 11.934], [8.275, 7.118, 6.702], [8.541, 6.914, 9.819], [2.403, 9.896, 9.961], [4.267, 8.167, 5.259], [3.259, 9.254, 6.009], [3.869, 7.798, 8.377], [1.657, 8.867, 5.898], [5.261, 3.991, 6.012], [5.636, 2.023, 13.471], [6.999, 4.082, 12.391], [2.548, 6.986, 14.31], [4.216, 2.88, 5.387], [3.271, 8.39, 11.848], [6.146, 9.639, 11.567], [8.03, 5.274, 12.098], [3.689, 3.494, 9.88], [1.594, 2.156, 5.781], [10.28, 0.24, 6.134], [2.362, 7.375, 8.805], [4.769, 7.917, 9.672], [1.02, 4.764, 14.878], [8.092, 7.309, 8.322], [8.385, 1.454, 9.147], [2.551, 0.57, 12.409], [7.035, 1.892, 11.231], [3.715, 9.208, 7.579], [6.963, 2.494, 12.682], [7.557, 5.918, 10.662], [5.203, 6.975, 5.938], [7.935, 6.142, 13.43], [8.313, 3.641, 7.906], [6.856, 10.083, 10.141], [10.078, 8.46, 11.872], [0.012, 2.103, 7.932], [0.77, 8.149, 10.819], [4.516, 6.73, 7.377], [3.172, 1.799, 6.058], [5.078, 5.465, 5.312], [3.427, 1.845, 7.669], [9.916, 6.077, 9.546], [10.005, 3.445, 10.037], [3.462, 0.288, 5.501], [4.916, 3.97, 7.624], [6.862, 10.138, 12.901], [4.731, 10.435, 11.328], [9.313, 2.744, 8.8], [8.912, 7.016, 14.363], [0.502, 9.185, 8.24], [0.444, 7.846, 17.499], [4.385, 4.475, 21.611], [1.909, 2.719, 23.369], [4.718, 6.224, 23.422], [9.967, 2.717, 23.423], [1.909, 6.222, 23.369], [0.473, 2.813, 19.65], [9.587, 6.216, 17.868], [3.275, 9.721, 21.896], [7.158, 9.723, 23.367], [5.863, 7.97, 22.997], [0.611, 4.466, 22.998], [4.385, 0.972, 21.612], [1.857, 7.972, 21.41], [0.61, 7.968, 22.997], [0.582, 1.542, 17.51], [9.532, 2.777, 15.931], [0.613, 0.967, 22.998], [8.526, 9.72, 21.895], [-0.154, 9.833, 15.619], [6.166, 6.645, 18.391], [9.637, 0.969, 21.611], [4.309, 2.575, 17.994], [7.108, 7.968, 21.41], [3.736, 4.37, 14.656], [1.909, 9.72, 23.369], [8.362, 9.75, 19.778], [7.159, 6.223, 23.37], [5.817, 2.775, 19.398], [3.033, 9.626, 19.808], [9.487, 2.779, 18.225], [3.074, 2.742, 19.743], [8.243, 2.677, 19.794], [1.774, 7.866, 19.253], [1.142, 3.22, 16.148], [3.274, 6.224, 21.896], [5.86, 0.97, 22.998], [4.717, 9.72, 23.422], [7.155, 2.72, 23.367], [4.294, 9.714, 18.142], [9.754, 9.773, 17.609], [9.968, 6.218, 23.42], [1.858, 4.471, 21.412], [5.684, 5.972, 15.285], [8.524, 2.718, 21.897], [8.525, 6.218, 21.895], [4.715, 2.724, 23.424], [4.428, 2.327, 15.832], [2.86, 9.92, 15.096], [0.223, 4.468, 17.649], [9.635, 4.466, 21.612], [5.831, 9.576, 19.414], [3.275, 2.723, 21.895], [7.107, 0.97, 21.411], [1.686, 2.094, 14.614], [5.86, 4.472, 22.999], [6.747, 4.662, 19.129], [7.105, 4.472, 21.413], [8.358, 8.173, 17.663], [1.858, 0.973, 21.411], [9.636, 7.969, 21.608], [7.208, 8.065, 19.401], [5.357, 4.319, 17.512], [5.633, 0.92, 17.68], [6.997, 0.967, 19.29], [2.594, 3.75, 17.481], [4.386, 7.972, 21.609], [9.967, 9.718, 23.422], [1.651, 1.084, 19.275], [0.59, 9.822, 19.078], [1.711, 4.507, 19.275], [3.061, 8.143, 17.675], [1.254, 10.673, 14.078], [7.955, 8.279, 14.793], [5.391, 4.309, 15.672], [5.495, 0.546, 15.458], [3.548, 2.406, 13.622], [10.072, 7.555, 13.28], [2.952, 6.168, 19.731], [8.364, 2.159, 13.53], [5.357, 9.132, 16.437], [8.304, 6.271, 19.726], [9.301, 6.339, 15.763], [7.601, 0.914, 15.505], [1.962, 8.231, 15.882], [8.572, 10.134, 14.059], [2.796, 3.976, 12.359], [8.22, 4.484, 17.872], [0.465, 6.217, 19.393], [8.523, 0.942, 17.921], [6.57, 7.473, 16.329], [2.388, 5.307, 13.919], [3.116, 0.839, 17.895]]}, "run_times": ["melt and quench of 2 cells with the learned potential PET-MAD, 64 runs (165 atoms): 2,186 to 5,502 s each on 4 vCPUs (AMD EPYC, Intel Xeon).", "r²SCAN relaxation, 128 runs (165 atoms): 105 to 862 s each on 16 vCPUs (AMD EPYC, Intel Xeon).", "HSE06 single point, 4 runs (165 atoms): 472 to 562 s each on 16 vCPUs (AMD EPYC)."]}